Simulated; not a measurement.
{"formula": "TmNiSb", "space_group": "F-43m", "property": "elastic stiffness", "method": {"name": "r²SCAN, from the stresses under strains of about 1% with the atoms relaxed, at 0 K", "program": "our DFT code", "known_error": "In our tests of r²SCAN on semiconductors and insulators without moments, the bulk modulus was typically 6% from the measured one (167 crystals), and the shear modulus 4%, mostly too high (57)."}, "notes": ["The constants are the independent ones, in Voigt's notation.", "The first three moduli are a polycrystal's, as Hill's means of Reuss's and Voigt's bounds, and they give the sound speeds and the Debye temperature. The hydrostatic bulk modulus is a single crystal's, in the limit of zero pressure. The minimum conductivity is Cahill's estimate of what vibrations alone would carry in the same solid fully disordered, at high temperature, and isn't the crystal's.", "An elastically stable crystal can still have unstable vibrations.", "With 4f held in the core, any softening from those electrons' order or their response to a strain is left out. In our tests on 19 such crystals of trivalent lanthanides, eight of them elements, the bulk modulus was typically 4% from the measured one.", "The values leave out spin–orbit coupling.", "The remaining notes are on the crystal's structure and ground state.", "Tm is calculated as trivalent, with its 4f electrons held in the core, so their moment and levels are left out. Its PAW file is pslibrary's, regenerated with an added f projector that was set by agreement with VASP.", "Tm's empty 4f level may really lie below the conduction band, and narrow the gap.", "The ground state's values with spin–orbit coupling are our DFT code's without it, plus the changes that VASP finds in r²SCAN, since our DFT code can't add it with our PAW files that hold 4f electrons in the core."], "caution": "The crystal's structure or ground state is in some doubt; see the notes after the results.", "values": {"bulk_modulus_GPa": 104, "shear_modulus_GPa": 67.7, "young_modulus_GPa": 167, "poisson_ratio": 0.23, "elastically_stable": true, "elastic_constants_GPa": {"C11": 214, "C12": 49.4, "C44": 59.4}, "density_g_per_cm3": 9.52, "hydrostatic_bulk_modulus_GPa": 104, "bulk_modulus_bounds_GPa": [104, 104], "shear_modulus_bounds_GPa": [66.9, 68.5], "universal_anisotropy_index": 0.12, "bulk_over_shear_modulus": 1.54, "young_moduli_along_x_y_z_GPa": [195, 195, 195], "linear_compressibilities_along_x_y_z_per_TPa": [3.2, 3.2, 3.2], "longitudinal_sound_speed_km_per_s": 4.52, "transverse_sound_speed_km_per_s": 2.67, "mean_sound_speed_km_per_s": 2.96, "debye_temperature_K": 322, "minimum_lattice_thermal_conductivity_W_per_m_K": 0.74}, "structure": {"cell": {"a": 6.247}, "sites": [["Tm", "4a", 0, 0, 0], ["Ni", "4c", 0.25, 0.25, 0.25], ["Sb", "4b", 0.5, 0.5, 0.5]], "relaxed_in": "r²SCAN", "starting_structure": "a measured one from the Crystallography Open Database"}, "ground_state": {"method": "r²SCAN", "program": "our DFT code", "energy_above_hull_meV_per_atom": 0, "magnetic_order_without_4f_moments": "none"}, "notes_on_the_results": {"notes": ["The remaining notes are on the crystal's structure and ground state.", "Without spin–orbit coupling, a narrow gap in r²SCAN of a compound of Sb, Te, Hg or Tl can be too wide as well as too narrow."]}, "run_times": {"this_property": ["Our DFT code, r²SCAN relaxation in a fixed cell for the elastic constants, 2 runs (3 atoms, 17×17×17 k-mesh): 60 s (4 steps) and 64 s (5 steps) on 16 vCPUs (AMD EPYC)."]}}